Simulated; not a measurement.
{"formula": "TaP2", "space_group": "C2/m", "property": "plasma frequency and Fermi velocity", "method": {"name": "r²SCAN", "program": "The DFT code and BoltzTraP2 26.3.1", "known_error": "In our tests on 28 metals, its plasma frequencies missed the measured ones by 13% in the median and were mostly too high, most of all in the magnets Fe and FeSn, at 1.7 and 2.6 times the measured."}, "notes": ["BoltzTraP2 interpolated the bands from 13208 irreducible k-points. The sums over the Fermi surface are at 300 K, without spin–orbit coupling. The plasma frequency is Drude's, unscreened. All electrons are taken to have one mean free path λ, which isn't calculated. Correlations that make electrons heavier are left out."], "caution": "Some of these results are doubtful; see the notes after them.", "values": {"plasma_frequency_eV": 1.21, "rms_fermi_velocity_1e5_m_per_s": 4.34, "resistivity_times_mean_free_path_1e-16_ohm_m2": 164, "lowest_plasma_frequency_eV": 0.9, "highest_plasma_frequency_eV": 1.52, "resistivity_times_mean_free_path_along_best_axis_1e-16_ohm_m2": 120, "resistivity_times_mean_free_path_along_worst_axis_1e-16_ohm_m2": 237}, "structure": {"cell": {"a": 8.86, "b": 3.292, "c": 7.521, "beta": 119.3}, "sites": [["Ta", "4i", 0.1601, 0, 0.2004], ["P", "4i", 0.133, 0, 0.5256], ["P", "4i", 0.4038, 0, 0.1001]], "relaxed_in": "r²SCAN", "starting_structure": "a calculated one, made by putting other elements into a structure from the Materials Project or the Crystallography Open Database and relaxing it with the learned potential PET-OMat"}, "ground_state": {"method": "r²SCAN", "program": "dft", "energy_above_hull_meV_per_atom": 0, "magnetic_order": "none"}, "notes_on_the_results": {"notes": ["The plasma frequency is 1.52 eV at 7° from the normal to the ab plane, 1.12 along b and 0.90 at 7° from a, with a root mean square of 1.21. On their own k-mesh, these sums have 0.047 states per eV and atom at the Fermi level.", "The resistivity times λ is 120 × 10⁻¹⁶ Ω m² at 7° from the normal to the ab plane, 175 along b and 237 at 7° from a, with a harmonic mean of 164.", "In this method it has few carriers, whose number rests on a slight overlap of the bands, so these figures are only rough."]}, "run_times": {"this_property": ["r²SCAN single point with band energies (6 atoms, 480 k-points, bands at 224 k-points): 19 s on 4 vCPUs (AMD EPYC).", "r²SCAN single point with band energies, 13 runs (6 atoms, 480 k-points): from 5 s (bands at 320 k-points) to 22 s (bands at 2,642 k-points) on 16 vCPUs (AMD EPYC), summing to 2.8 min.", "BoltzTraP2, band interpolation and Boltzmann transport, 3 runs (6 atoms, 3 bands): from 4 s (224 irreducible k-points) to 11 s (1,543 irreducible k-points) on 4 vCPUs (AMD EPYC), summing to 19 s.", "BoltzTraP2, band interpolation and Boltzmann transport, 2 runs (6 atoms, 3 bands): 46 s (4,537 irreducible k-points) and 9.6 min (13,208 irreducible k-points) on 32 vCPUs (Intel Xeon).", "Together these used 6.3 vCPU-hours."]}}